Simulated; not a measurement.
{"fragment": "CH", "formula": "CH", "face": "Ir(211)", "about": "Part of a network of reactions for the thermal atomic layer deposition of Ir on itself. The slab was cut from the crystal at rev-vdW-DF2's lattice (a = 3.859 Å), and is 8.5 Å thick, with its lowest 50% of atoms held. It has (111) terraces three atoms wide, between (100) steps. In rev-vdW-DF2's tests of this slab with Cl, CO and an adatom, a finer k-mesh than the energies' moved an energy of adsorption by up to 0.008 eV (0.4%), a wider cell (where the site was the same) by 0.009 eV (0.5%), and more held layers by 0.02 eV (1.2%), where the percentages are of those energies' mean size.", "method": "Plane-wave PAW DFT. rev-vdW-DF2 made the structures and vibrations, from starts that learned potentials proposed, and r²SCAN+rVV10, optB88-vdW and RPBE are single points on those structures. optB88-vdW is close kin to rev-vdW-DF2, so their agreement shows little, and RPBE has no dispersion, so it binds large fragments too weakly. A star marks what is adsorbed. Each fragment is alone in its cell on a clean face, where a film that grows is crowded and rough. Energies are electronic, with no zero-point energy unless they say so. The slab is Ir72, with its lowest 36 atoms held, in a cell of 1.09 nm² by 25 Å, with a dipole correction. Its k-mesh is 2×2 shifted for structures and 3×3 shifted for energies, which are extrapolated from a Gaussian smearing of 0.2 eV. Each energy had a search for lower electronic states. rev-vdW-DF2's also tested for a magnet, and the other methods have spin only where it found one. Free molecules and solids were relaxed in rev-vdW-DF2 too, in cells and meshes of their own, and each method has one cutoff for them and the slab. Atoms count as bonded within 1.22 times the sum of their covalent radii plus 0.1 Å, and hollows of different stacking aren't told apart. Wavenumbers are with the slab held still, so by the reduced mass the stretch of a bond to one of its atoms is too low, by up to about half where that atom is much the lighter.", "search": "The learned potential PET-MAD relaxed 32 starts, which were made by docking it at random sites. It then tried 16 changes to the lowest. Another learned potential relaxed 48 more starts. DFT relaxed 4 of the proposed structures.", "known_errors": ["Against 9 binding energies of H, O and small molecules on Ru, Rh and Ir, derived from measurements, the mean absolute error was 0.33 eV (29% of the mean size) in rev-vdW-DF2, 0.49 (43%) in r²SCAN+rVV10, 0.33 (29%) in optB88-vdW and 0.29 (25%) in RPBE. In rev-vdW-DF2, all of them were too strong. RPBE's error is mostly that of NH₃ and two alkanes, which it binds too weakly or not at all. In rev-vdW-DF2, 7 differences between them of over 0.2 eV (0.61 on average) were 25% off, and 100% had the right sign. So rev-vdW-DF2 missed our pass mark (0.2 eV and 25%, with differences under 50% off and 85% right in sign). Trends between faces are barely tested. No measured case had a halogen, a precursor or a large ligand, or was on Mo or a compound.", "A random 75 early fragments were searched again, about three times as hard and from another seed. In rev-vdW-DF2 that found a state over 0.1 eV lower (3% of a mean formation energy) in 6 of them, by at most 0.8 eV. The larger ones among them had had about 50 to 65 starts on PET-MAD, where later ones have 112."], "formation_energy_eV": {"reaction": "CH4(g) → CH* + 1.5 H2(g)", "rev-vdW-DF2": 0.45, "r²SCAN+rVV10": 0.45, "optB88-vdW": 0.51, "RPBE": 0.81, "range": "0.36 eV, 65% of their mean size (0.06 eV without RPBE)", "signs": "agree"}, "in_rev-vdW-DF2": {"bonded": "C to 3 Ir", "bonds_to_the_slab_Å": {"C1–Ir(s)": [2.0, 2.0, 2.04]}, "own_bonds_Å": {"C1–H2": 1.1}, "bader_charge_e": -0.35, "bader_charges_e": {"C1": -0.45, "H2": 0.1}, "work_function_eV": {"clean": 5.53, "with_it": 5.37}, "d_band_centre_of_the_bonded_atoms_when_clean_eV": -2.03, "largest_move_of_a_slab_atom_Å": 0.1, "wavenumbers_cm-1": "402 460 616 717 742 2982", "poses_and_their_eV_above_it_on_the_structures_mesh": [["C to 3 Ir", 0.0], ["C to 4 Ir", 0.03], ["C to 2 Ir", 0.15], ["C to 3 Ir", 0.3]], "structure_Å": "C1 0.00 0.00 0.99; H2 -0.23 -0.28 2.03; Ir(s) -0.77 -0.94 -0.65; Ir(s) -0.44 1.72 0.06; Ir(s) 1.77 -0.09 0.06"}, "run_times": ["a search for a fragment's poses with the learned potential PET-MAD (74 atoms): 84 s on 16 vCPUs (AMD EPYC).", "relaxations with a learned potential, and not DFT (74 atoms): 6 s on one shared H100.", "rev-vdW-DF2 relaxation of a slab, 5 runs (72 to 74 atoms): 37 to 179 s each on 16 vCPUs (AMD EPYC, Intel Xeon).", "rev-vdW-DF2 single point on a slab, with a search for lower electronic states, 4 runs (72 to 74 atoms): 23 to 1,044 s each on 16 vCPUs (AMD EPYC, Intel Xeon).", "r²SCAN+rVV10 single point on a slab, with a search for lower electronic states, 2 runs (72 to 74 atoms): 120 to 311 s each on 16 vCPUs (AMD EPYC, Intel Xeon).", "optB88-vdW single point on a slab, with a search for lower electronic states, 2 runs (72 to 74 atoms): 48 to 325 s each on 16 vCPUs (AMD EPYC, Intel Xeon).", "RPBE single point on a slab, with a search for lower electronic states, 2 runs (72 to 74 atoms): 37 to 63 s each on 16 vCPUs (AMD EPYC).", "rev-vdW-DF2 force constants of an adsorbate by finite differences in the DFT code (74 atoms): 189 s on 16 vCPUs (AMD EPYC)."]}